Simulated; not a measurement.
{"formula": "Ca5GeBr12", "space_group": "C2/m", "property": "phonon spectrum", "method": {"name": "harmonic phonons by finite displacements in r²SCAN+rVV10", "program": "The DFT code for the forces and phonopy 4.13 for the interpolation, with our own scripts for the force constants and sums", "known_error": "In our tests of r²SCAN on insulators without moments, the highest optical frequency at Γ, without any longitudinal shift, was typically 1.3% from the measured one (91 crystals) and the entropy at 298 K 1.2% (62), with nine in ten within about 6 and 4%, but one soft polar mode was 30% too low."}, "notes": ["The force constants are from frozen waves at 6 distinct wavevectors, on a superlattice that is at least 14 Å across.", "The LO–TO splitting is from Born charges and ε∞ found by perturbation theory with r²SCAN.", "The optical frequencies at Γ are without the shift of the longitudinal modes.", "The sums over the modes are given whether or not the crystal survives to each temperature, and leave out anharmonicity and thermal expansion.", "An instability between the calculated wavevectors could be missed, as could a weak one to a uniform strain.", "The Debye temperature is that of a Debye spectrum with the same mean frequency, and can lie far from the usual one, which rests on the sound waves.", "The dispersion's lines are in the reciprocal axes of the conventional cell, and run from Γ up to the wave that doubles the primitive cell. A point with * is interpolated, which is least sure for the lowest branches, and can make a real mode imaginary. At ζ = 0 the longitudinal modes have their shift for that direction.", "Wavevectors q are in the reciprocal axes of the conventional cell. After ≡ comes the shortest equivalent one.", "The remaining notes are on the crystal's structure and ground state.", "The gap of a halide in r²SCAN+rVV10 is typically 25 to 35% too narrow, by our tests."], "structure": {"cell": {"a": 7.259, "b": 12.573, "c": 12.726, "beta": 100.96}, "sites": [["Ca", "2a", 0, 0, 0], ["Ca", "4g", 0, 0.3334, 0], ["Ca", "4h", 0, 0.1667, 0.5], ["Ge", "2d", 0, 0.5, 0.5], ["Br", "4i", 0.2156, 0, 0.6239], ["Br", "4i", 0.375, 0, 0.1256], ["Br", "8j", 0.2041, 0.3372, 0.6239], ["Br", "8j", 0.1245, 0.1668, 0.8737]], "relaxed_in": "r²SCAN+rVV10", "starting_structure": "a calculated one from the Alexandria database"}, "values": {"has_imaginary_modes": false, "highest_frequency_cm-1": 258, "optical_frequencies_at_gamma_cm-1": [22, 22, 39, 42, 44, 44, 45, 72, 73, 92, 92, 93, 93, 96, 96, 96, 96, 99, 99, 100, 101, 101, 103, 103, 103, 104, 106, 106, 120, 121, 121, 122, 122, 122, 124, 131, 169, 173, 173, 186, 186, 196, 196, 214, 214, 217, 219, 219, 220, 220, 249], "highest_longitudinal_frequency_at_gamma_cm-1": 258, "frequencies_at_zone_boundary_cm-1": {"q = (0, 0, 1/2)": [15, 15, 16, 16, 29, 29, 39, 44, 45, 45, 72, 73, 92, 92, 93, 93, 96, 96, 96, 96, 100, 100, 101, 101, 102, 103, 103, 103, 104, 106, 106, 120, 121, 121, 122, 122, 124, 126, 128, 169, 173, 173, 186, 186, 196, 196, 214, 214, 219, 219, 220, 220, 235, 258], "q = (1, 0, 0) ≡ (0, 1, 0)": [30, 33, 34, 35, 44, 48, 52, 55, 58, 59, 61, 65, 68, 73, 76, 78, 83, 84, 89, 94, 98, 101, 102, 102, 103, 104, 106, 107, 110, 111, 113, 120, 124, 125, 126, 126, 128, 132, 136, 176, 181, 184, 186, 186, 189, 196, 207, 207, 209, 229, 232, 241, 247, 251], "q = (1/2, 1/2, 0)": [30, 33, 35, 35, 45, 46, 52, 55, 58, 58, 62, 64, 68, 73, 76, 78, 82, 84, 89, 96, 97, 101, 102, 102, 103, 104, 108, 108, 109, 110, 113, 120, 124, 125, 126, 126, 127, 132, 136, 177, 181, 185, 186, 186, 189, 196, 205, 206, 211, 230, 233, 241, 246, 251], "q = (1/2, 1/2, 1/2)": [30, 34, 34, 35, 44, 48, 52, 56, 58, 58, 61, 65, 69, 74, 75, 77, 83, 84, 90, 94, 98, 101, 102, 102, 103, 104, 105, 109, 110, 110, 112, 121, 124, 125, 126, 126, 128, 132, 136, 176, 181, 185, 186, 186, 189, 197, 202, 205, 213, 232, 234, 240, 243, 251], "q = (1, 0, 1/2) ≡ (0, 1, 1/2)": [31, 34, 34, 35, 45, 46, 53, 56, 57, 57, 62, 64, 69, 75, 75, 76, 83, 84, 90, 96, 97, 101, 102, 102, 103, 104, 108, 109, 109, 110, 111, 121, 124, 125, 126, 126, 127, 132, 136, 176, 181, 186, 186, 186, 189, 198, 201, 205, 214, 233, 237, 240, 240, 251]}, "dispersion_cm-1": {"(ζ, 0, 0)": {"ζ = 0": [0, 0, 0, 22, 22, 39, 42, 44, 45, 45, 72, 84, 92, 93, 93, 93, 96, 96, 96, 96, 99, 99, 100, 101, 101, 103, 103, 103, 104, 106, 106, 120, 121, 121, 122, 122, 124, 131, 135, 169, 173, 173, 186, 193, 196, 214, 214, 216, 219, 219, 220, 220, 246, 252], "ζ = 1/2*": [30, 35, 36, 36, 43, 44, 45, 48, 61, 61, 64, 64, 68, 72, 80, 80, 90, 90, 91, 94, 95, 96, 98, 99, 100, 102, 105, 111, 112, 113, 116, 122, 124, 124, 126, 127, 127, 132, 134, 178, 181, 181, 185, 188, 191, 193, 193, 206, 220, 227, 235, 246, 246, 250], "ζ = 1": [30, 33, 34, 35, 44, 48, 52, 55, 58, 59, 61, 65, 68, 73, 76, 78, 83, 84, 89, 94, 98, 101, 102, 102, 103, 104, 106, 107, 110, 111, 113, 120, 124, 125, 126, 126, 128, 132, 136, 176, 181, 184, 186, 186, 189, 196, 207, 207, 209, 229, 232, 241, 247, 251]}, "(0, ζ, 0)": {"ζ = 0": [0, 0, 0, 22, 22, 39, 42, 44, 45, 45, 73, 84, 92, 93, 93, 93, 96, 96, 96, 96, 99, 99, 100, 101, 101, 103, 103, 103, 104, 106, 106, 120, 121, 121, 122, 122, 124, 131, 135, 169, 173, 173, 186, 193, 196, 214, 214, 217, 219, 219, 220, 220, 249, 249], "ζ = 1/2*": [17, 28, 35, 36, 39, 43, 43, 45, 45, 46, 70, 74, 78, 81, 83, 85, 87, 90, 95, 95, 99, 101, 102, 102, 104, 105, 105, 106, 106, 108, 114, 121, 121, 122, 124, 125, 126, 129, 139, 173, 175, 177, 187, 192, 199, 202, 205, 208, 220, 224, 232, 236, 241, 248], "ζ = 1": [30, 33, 34, 35, 44, 48, 52, 55, 58, 59, 61, 65, 68, 73, 76, 78, 83, 84, 89, 94, 98, 101, 102, 102, 103, 104, 106, 107, 110, 111, 113, 120, 124, 125, 126, 126, 128, 132, 136, 176, 181, 184, 186, 186, 189, 196, 207, 207, 209, 229, 232, 241, 247, 251]}, "(0, 0, ζ)": {"ζ = 0": [0, 0, 0, 22, 22, 39, 42, 45, 45, 45, 72, 73, 92, 92, 93, 93, 96, 96, 96, 96, 99, 99, 101, 101, 102, 103, 103, 103, 104, 106, 106, 120, 121, 121, 122, 122, 122, 124, 131, 169, 173, 173, 186, 186, 196, 196, 214, 214, 219, 219, 220, 220, 236, 258], "ζ = 1/4*": [8, 8, 15, 21, 21, 39, 39, 45, 45, 45, 73, 73, 92, 92, 93, 93, 96, 96, 96, 96, 100, 100, 101, 101, 102, 103, 103, 103, 104, 106, 106, 120, 121, 121, 122, 122, 123, 124, 130, 169, 173, 173, 186, 186, 196, 196, 214, 214, 219, 219, 220, 220, 235, 258], "ζ = 1/2": [15, 15, 16, 16, 29, 29, 39, 44, 45, 45, 72, 73, 92, 92, 93, 93, 96, 96, 96, 96, 100, 100, 101, 101, 102, 103, 103, 103, 104, 106, 106, 120, 121, 121, 122, 122, 124, 126, 128, 169, 173, 173, 186, 186, 196, 196, 214, 214, 219, 219, 220, 220, 235, 258]}}, "density_of_states": {"bin_width_cm-1": 20, "percent_of_modes": [1, 8, 9, 8, 16, 16, 14, 0, 4, 9, 5, 6, 4]}, "mean_frequency_cm-1": 120, "mean_frequency_by_element_cm-1": {"Ca": 178, "Ge": 109, "Br": 97}, "debye_temperature_of_the_mean_frequency_K": 231, "widest_gap_cm-1": 30, "branch_groups": [{"branches": 39, "range_cm-1": [0, 139], "kinetic_energy_percent": {"Br": 85}}, {"branches": 15, "range_cm-1": [169, 258], "kinetic_energy_percent": {"Ca": 79, "Br": 18}}], "zero_point_energy_meV_per_atom": 22.4, "vibrational_free_energy_meV_per_atom": {"50 K": 21, "100 K": 14, "200 K": -13, "298 K": -52, "600 K": -216, "1000 K": -493}, "vibrational_entropy_J_per_K_mol_atoms": {"50 K": 7.7, "100 K": 18.5, "200 K": 33.3, "298 K": 42.8, "600 K": 59.9, "1000 K": 72.6}, "isochoric_heat_capacity_J_per_K_mol_atoms": {"50 K": 11.7, "100 K": 19.1, "200 K": 23.1, "298 K": 24.1, "600 K": 24.7, "1000 K": 24.9}, "isochoric_specific_heat_at_298_K_J_per_g_K": 0.352, "mean_on_site_force_constant_N_per_m": {"Ca": 85, "Ge": 61, "Br": 53}, "rms_displacement_along_one_axis_at_298_K_Å": {"Ca": 0.152, "Ge": 0.147, "Br": 0.153}, "rms_displacement_along_one_axis_at_0_K_Å": {"Ca": 0.058, "Ge": 0.053, "Br": 0.053}, "rms_displacement_by_axis_at_298_K_Å": {"Ca": {"a": 0.124, "b": 0.124, "c": 0.195}, "Ge": {"a": 0.131, "b": 0.132, "c": 0.172}, "Br": {"a": 0.15, "b": 0.151, "c": 0.156}}}, "ground_state": {"method": "r²SCAN+rVV10", "program": "dft", "energy_above_hull_meV_per_atom": 3, "magnetic_order": "none"}, "notes_on_the_results": {"notes": ["The zone's boundary is listed only where a wave doubles the cell. The softest mode there has 75% of its kinetic energy on Br, 13% on Ca and 12% on Ge."]}, "run_times": {"this_property": ["r²SCAN+rVV10 single point (18 atoms, 24 k-points): 27 s on 4 vCPUs (Intel Xeon).", "r²SCAN+rVV10 single point, 141 runs: from 6 s (18 atoms, 24 k-points) to 42 s (36 atoms, 12 k-points) on 16 vCPUs, summing to 47 min.", "r²SCAN DFPT permittivity and Born charges with their ground state (18 atoms, 24 k-points, further k-points of its own for the field's response): 18 s on 16 vCPUs (AMD EPYC).", "phonopy, phonon spectrum and thermal properties from given force constants (18 atoms): 12 s on 4 vCPUs (Intel Xeon).", "phonopy, phonon density of states from given force constants (18 atoms): 5 s on 4 vCPUs (Intel Xeon).", "phonopy, phonon dispersion from given force constants (18 atoms): 2 s on 4 vCPUs (Intel Xeon).", "Together these used 13 vCPU-hours."]}}